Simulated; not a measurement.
{"formula": "MgCu8In3", "space_group": "R3m", "property": "Bader charges", "method": {"name": "r²SCAN, with Bader's analysis of the density", "program": "our DFT code", "known_error": "In our tests on over 100 crystals, our DFT code's and VASP's mean charges of an element differed by 0.01 e in the median, and by about 0.3 e at most, in perchlorates, where our DFT code's match a calculation with all the electrons."}, "notes": ["Sites are numbered by element in the order of the structure's list, and are given only where an element's atoms differ by 0.05 e or more.", "A Bader charge is not an oxidation state: in a salt it's usually smaller, and in an alloy it also counts how the atoms share the space.", "Our own script averages the atoms' charges, and gives any maximum of the density on a bond between two like atoms of a non-metal or metalloid to those atoms.", "Electrons between the atoms, as in an electride, count as an atom's unless the density has a maximum there."], "values": {"mean_charges_e": {"Mg": 1.61, "Cu": -0.31, "In": 0.29}, "charges_of_unlike_sites_e": {"Cu1": -0.21, "Cu2": -0.4, "Cu3": -0.34, "Cu4": -0.28, "In1": 0.15, "In2": 0.41, "In3": 0.29}, "mean_basin_volumes_Å3": {"Mg": 5.9, "Cu": 13.9, "In": 18.6}}, "structure": {"cell": {"a": 4.954, "c": 24.423}, "sites": [["Mg", "3a", 0, 0, 0], ["Cu", "3a", 0, 0, 0.1865], ["Cu", "3a", 0, 0, 0.6866], ["Cu", "9b", 0.167, 0.833, 0.2705], ["Cu", "9b", 0.1669, 0.8331, 0.7695], ["In", "3a", 0, 0, 0.3719], ["In", "3a", 0, 0, 0.498], ["In", "3a", 0, 0, 0.8773]], "relaxed_in": "r²SCAN", "starting_structure": "a calculated one from the Alexandria database"}, "ground_state": {"method": "r²SCAN", "program": "our DFT code", "energy_above_hull_meV_per_atom": 5, "magnetic_order": "none"}, "run_times": {"this_property": ["Our DFT code, r²SCAN single point with Bader charges (12 atoms, 500 k-points): 62 s on 4 vCPUs (AMD EPYC)."]}}